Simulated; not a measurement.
{"formula": "Fe3NiPt12", "space_group": "P4/mmm", "property": "relaxed structure and formation energy", "method": {"name": "r²SCAN", "program": "our DFT code", "known_error": "On magnetic metals in our tests, it missed measured formation enthalpies by 0.08 eV per atom and volumes by 2% on average. Its competing phases and elements may have used any of our builds. Put on one zero, their energies agreed within 0.13 meV per atom in nine of ten, but about one magnetic run in fifty ended in another state."}, "notes": ["A learned potential took the relaxation's first steps, and DFT finished it. No distortion of lower symmetry was looked for, except any that an order of spins or orbitals brings, so the crystal may be unstable against one.", "The values with spin–orbit coupling rest on a further run, with no atom moved and the spins started along c. All the others leave it out. In our tests on six compounds, our DFT code and VASP differed by 0.01 eV per atom on average in the coupling's effect on the formation energy.", "The hull is built from a list of measured and predicted phases of these elements, in the same method. Most of those were relaxed by a learned potential and then loosely by DFT, which in a few left the potential's cell as it was.", "In our tests the cohesive energies of 22 transition metals missed by 0.4 eV per atom on average, and a compound carries its elements' errors in proportion.", "The states at the Fermi level are averaged over about 0.1 eV.", "A label such as Fe1 counts that element's sites, in the structure's order.", "The formation energy is relative to ferromagnetic bcc Fe, ferromagnetic fcc Ni and fcc Pt.", "Our list of phases has no other structure of this formula, so none was compared.", "r²SCAN puts the magnetic metals Cr, Fe and Co too low in energy beside many of their compounds, so one that has been made can seem unstable, most of all where that element is among its competing phases. In our tests, the formation energies of CoSb, Co₂P, Zr₂Co, HfCo₂, FeGe, FeSi and Cr₃Si lay about 0.1 to 0.2 eV per atom above measured ones, but those of Pt's alloys with Cr or Fe (CrPt₃, FePt, FePt₃ and Fe₃Pt) lay about as far below.", "r²SCAN can give a metal moments that are too large, or that the real one lacks, and can choose the wrong order."], "values": {"formation_energy_eV_per_atom": -0.246, "energy_above_hull_meV_per_atom": 11, "cohesive_energy_eV_per_atom": 5.67, "band_gap_eV": 0.0, "states_at_fermi_level_per_eV_per_atom": 0.69, "unenhanced_sommerfeld_coefficient_mJ_per_K2_per_mol_of_atoms": 1.62, "density_g_per_cm3": 18.26, "volume_Å3_per_atom": 14.59, "magnetic_order": "ferromagnetic", "kind_of_order_is_decided_in_this_method": true, "net_moment_μB_per_formula_unit": 15.75, "formation_energy_with_spin_orbit_eV_per_atom": -0.229, "band_gap_with_spin_orbit_eV": 0.0, "states_at_fermi_level_with_spin_orbit_per_eV_per_atom": 0.7, "dimensions_of_bonding": 3, "is_polar": false, "nearest_neighbours_Å": {"Fe–Pt": 2.69, "Ni–Pt": 2.74, "Pt–Pt": 2.74}, "neighbours": {"Fe1 and Fe2": "12 Pt at 2.69 to 2.79 Å [cuboctahedron]", "Ni": "12 Pt (8 at 2.74 and 4 at 2.75 Å) [cuboctahedron]", "Pt1, Pt3 and Pt4": "8 Pt at 2.74 to 2.75 Å and 4 Fe at 2.75 to 2.79 Å [cuboctahedron]", "Pt2": "8 Pt at 2.74 Å and 4 Ni at 2.75 Å [cuboctahedron]", "Pt5": "2 Fe at 2.69 Å, 8 Pt (4 at 2.74 and 4 at 2.75 Å) and 2 Ni at 2.74 Å [cuboctahedron]"}, "shortest_distances_of_other_pairs_Å": {"Fe–Ni": 3.8, "Fe–Fe": 3.88, "Ni–Ni": 3.88}, "lowest_mixture_of_other_formulas": [{"formula": "FePt5", "space_group": "Cmmm", "share_of_atoms": 0.375, "formation_energy_eV_per_atom": -0.225, "structure_is_from": "OQMD"}, {"formula": "FeNiPt4", "space_group": "Cmmm", "share_of_atoms": 0.375, "formation_energy_eV_per_atom": -0.264, "structure_is_by_analogy": true}, {"formula": "FePt3", "space_group": "Pm-3m", "share_of_atoms": 0.25, "formation_energy_eV_per_atom": -0.297, "structure_is_from": "the Materials Project"}], "energy_above_that_mixture_meV_per_atom": 11}, "structure": {"cell": {"a": 3.885, "c": 15.47}, "sites": [["Fe", "1a", 0, 0, 0], ["Fe", "2g", 0, 0, 0.2545], ["Ni", "1b", 0, 0, 0.5], ["Pt", "1c", 0.5, 0.5, 0], ["Pt", "1d", 0.5, 0.5, 0.5], ["Pt", "2h", 0.5, 0.5, 0.2504], ["Pt", "4i", 0, 0.5, 0.1255], ["Pt", "4i", 0, 0.5, 0.375]], "relaxed_in": "r²SCAN", "before_relaxation": {"source": "a calculated one from the Alexandria database", "space_group": "P4/mmm", "cell": {"a": 3.909, "c": 15.617}, "sites": [["Fe", "1a", 0, 0, 0], ["Fe", "2g", 0, 0, 0.254], ["Ni", "1b", 0, 0, 0.5], ["Pt", "1c", 0.5, 0.5, 0], ["Pt", "1d", 0.5, 0.5, 0.5], ["Pt", "2h", 0.5, 0.5, 0.2501], ["Pt", "4i", 0, 0.5, 0.1253], ["Pt", "4i", 0, 0.5, 0.375]]}}, "run_times": {"relaxation_and_ground_state": ["The learned potential PET-OMat, first guess at the structure, which DFT may not use (16 atoms): 12 s on 4 vCPUs (AMD EPYC).", "Our DFT code, r²SCAN single point, 4 runs (16 atoms): from 25 s (36 k-points, spin-polarised) to 48 s (196 k-points, spin-polarised, light settings) on 4 vCPUs (Intel Xeon), summing to 2.4 min.", "Our DFT code, r²SCAN single point, 17 runs (spin-polarised): from 12 s (16 atoms, 243 k-points, light settings) to 5.1 min (32 atoms, 432 k-points) on 16 vCPUs, summing to 26 min.", "Our DFT code, r²SCAN relaxation, 6 runs (spin-polarised): from 14 s (16 atoms, 196 k-points, 5 steps) to 4.7 min (32 atoms, 432 k-points, 4 steps) on 16 vCPUs, summing to 11 min.", "Our DFT code, r²SCAN single point, 2 runs (32 atoms, 100 k-points, spin-polarised, light settings): 36 to 69 s each on 16 vCPUs.", "Our DFT code, r²SCAN single point with band energies (16 atoms, 864 k-points, bands at 111 k-points, spin-polarised): 48 s on 16 vCPUs (AMD EPYC).", "Our DFT code, r²SCAN single point with density of states (16 atoms, 98 k-points, 784-point k-mesh for the density of states, spin-polarised): 25 s on 16 vCPUs (Intel Xeon).", "Our DFT code, r²SCAN+SOC single point with density of states (16 atoms, 98 k-points, 784-point k-mesh for the density of states): 3.0 min on 16 vCPUs (Intel Xeon).", "Together these used 12 vCPU-hours."]}}